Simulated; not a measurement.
{"material": "amorphous SiO₂/largely crystalline HfO₂ with an oxide layer of 75% Tm and 25% C", "family": "dipole layers between amorphous silica and largely crystalline hafnia", "design": {"dopant": "Tm", "codopant": "C", "share": 25}, "added_cations_1e14_per_cm2": {"C": 1.81, "Tm": 5.44}, "method": "Learned potentials made this structure. NEP89 quenched the two films, and PET-MAD relaxed them, and then, with every mass set to 25 u, melted the middle of the stack at 5000 K, held it at 3200 K for 4.5 ps, cooled it to 1400 K in 9 ps and then to 100 K, and relaxed it. r²SCAN in our DFT code at 500 eV (PAW, Γ point, dipole correction) then relaxed it for up to 12 steps, towards 0.12 eV/Å. Atoms tagged 0 stayed where the potentials put them, and those tagged 2 moved as one body. The undoped stacks' and crystalline oxides' values were calculated beforehand in our DFT code, with the same PAW files. A threshold shift is the vacuum step of a blank, which is the same stack with a layer of HfO₂, less this stack's. The learned potential is poor for open 4f shells, so it melted Lu in place of Tm, and only the DFT relaxation tells the two apart. There Tm is trivalent, with its 4f electrons held in the core, so their levels are left out of the gap. In trials with C alone, no chain of bonds joined the silica to the hafnia in 12 of 16 cells. The shift of such a cell is that of two separate faces with the oxide between them, and not of a bonded gate stack. About half of the carbon was free CO₂.", "check_against_measurements": "This method missed its check: for six elements, differences between mean shifts were 0.32 V off, where 0.25 was allowed and predicting no change gives 0.44. That supports a large change's direction, and not its size. The other quantities are unchecked. No measured shift was compared for C. No measured shift was compared for Tm.", "limits": "There is no silicon channel, gate metal or fixed charge, and the layer was put at the interface by hand. The potentials have no explicit long-range electrostatics. PET-MAD's energies favour large dipoles more than r²SCAN's do, so it probably exaggerates differences between layers. The slab's free faces can set its gap. The melt's height is fixed by an assumed volume for each oxide, which the added thickness mostly repeats.", "note": "This is one small glass. Its step scatters from glass to glass by 0.6 to 1.2 V, depending on the layer, so only the mean of many is a prediction. A state's shares are as our DFT code divides it among the atoms, and another division would give other shares.", "caution": "Some of these results are doubtful; see the notes after them.", "zero_of_the_shifts": "The blank only adds HfO₂ to HfO₂, which should shift nothing, yet its vacuum step lies 0.26 ± 0.05 V from that of the stack with no layer, for an unknown cause. So the zero of these shifts is unsure by about that much, and those from the blank were mostly more negative than the measured ones.", "threshold_shift_of_all_cells_V": {"mean": -0.318, "standard_error": 0.092, "cells": 124, "mean_from_the_stack_with_no_layer": -0.047}, "r2SCAN": {"vacuum_step_hafnia_less_silica_eV": -0.969, "slab_gap_eV": 4.213, "highest_filled_state_shares": {"O": 0.95, "Si": 0.0, "Hf": 0.05, "Tm": 0.0, "C": 0.0}, "lowest_empty_state_shares": {"O": 0.43, "Si": 0.0, "Hf": 0.56, "Tm": 0.0, "C": 0.0}, "threshold_shift_V": -1.034, "largest_force_left_eV_per_angstrom": 0.094, "dopants": {"C": {"effective_coordination_number": 2.98, "oxygen_bond_angstrom": 1.278, "share_of_its_oxygens_on_Si": 0.17, "share_of_its_oxygens_on_Hf": 0.5}, "Tm": {"effective_coordination_number": 5.25, "oxygen_bond_angstrom": 2.194, "share_of_its_oxygens_on_Si": 0.56, "share_of_its_oxygens_on_Hf": 0.44}}, "Si_O_Si_bridges": 42, "oxygens_on_one_Si": 12, "O_O_bonds": 0}, "structure_from_the_learned_potentials": {"cell_angstrom": [10.5, 10.5, 30.0], "elements": "O O Si O Si Si Si O O O O Si O O O O O O O Si O Si O Si O Si Si O O Si O Si O O O O O Si O O Si O Si Si O O Si O O O O Si Si O O O Si O Si O O O O O O O O Si O Si Si O Hf O O Hf O Hf O O Hf O Hf O O O O O Hf Hf O O Hf O O O O Hf O O Hf O O O O O O O Hf Hf O O O O Hf O Hf O Hf Hf O O Hf Hf Hf O O Hf O O Hf O Hf O O O O Hf O Hf O O O O O Tm Tm C C Tm O Tm O O O O O O O O O O Tm Tm O", "tags": "011100011011011010010101011011011011110001000101111110110001100010011101221111111222212112211211212112111122122121222221122211212222211122112121111111111111111111111", "positions_angstrom": [[1.367, 3.552, 9.169], [1.616, 5.284, 10.964], [6.881, 4.916, 9.71], [4.51, 5.042, 12.592], [2.68, 0.043, 7.374], [1.785, 3.06, 7.672], [7.221, 2.867, 6.058], [7.139, 8.946, 14.545], [8.936, 9.487, 11.115], [1.906, 1.447, 7.606], [6.523, 9.5, 11.826], [6.129, 8.967, 13.328], [5.672, 4.278, 8.761], [10.324, 7.272, 11.034], [5.395, 7.503, 12.904], [3.459, 10.0, 8.72], [0.643, 1.504, 16.852], [0.466, 3.497, 6.747], [2.461, 7.602, 8.699], [2.182, 5.161, 16.304], [6.526, 1.433, 5.656], [0.606, 6.138, 11.856], [8.234, 2.994, 7.41], [7.514, 10.106, 10.706], [9.153, 5.465, 6.68], [5.886, 5.956, 12.546], [0.626, 9.831, 13.721], [6.089, 9.77, 6.89], [7.565, 1.186, 10.921], [7.39, 2.648, 11.538], [8.081, 5.749, 8.998], [10.369, 8.88, 10.886], [0.635, 2.973, 11.746], [5.876, 3.805, 6.27], [8.551, 2.923, 12.656], [10.049, 5.185, 12.612], [6.341, 5.829, 10.963], [1.726, 3.686, 10.735], [10.291, 7.312, 7.993], [7.688, 7.738, 7.468], [4.943, 3.433, 7.581], [0.074, 3.258, 14.36], [8.811, 6.591, 7.801], [9.366, 3.856, 6.527], [3.839, 0.305, 6.226], [3.707, 8.427, 10.812], [5.399, 0.698, 6.622], [3.718, 2.741, 13.597], [3.25, 3.206, 11.097], [6.905, 5.526, 13.702], [4.793, 9.793, 13.792], [1.497, 7.276, 14.482], [4.143, 2.892, 15.195], [5.242, 8.067, 8.68], [7.673, 3.676, 10.351], [1.187, 5.943, 15.293], [3.756, 8.474, 9.252], [8.5, 3.417, 5.138], [6.584, 8.789, 8.058], [5.834, 2.82, 12.026], [9.398, 6.597, 18.504], [1.533, 9.385, 7.077], [3.312, 3.668, 7.371], [7.314, 9.8, 9.106], [0.335, 8.43, 14.535], [0.505, 9.265, 9.47], [5.182, 1.82, 7.813], [10.04, 3.56, 12.874], [3.598, 1.487, 15.752], [4.356, 3.457, 12.28], [1.046, 8.33, 8.256], [0.746, 9.506, 12.127], [8.394, 9.608, 23.328], [4.896, 0.544, 24.855], [2.903, 7.969, 14.733], [1.743, 0.27, 18.732], [1.797, 9.768, 16.916], [4.97, 5.289, 19.682], [6.914, 6.37, 19.658], [6.773, 9.117, 19.012], [10.059, 2.709, 20.721], [10.142, 5.476, 23.046], [1.39, 4.357, 23.332], [3.144, 0.22, 23.043], [3.142, 5.468, 23.037], [5.243, 5.473, 17.433], [10.144, 0.225, 23.035], [6.458, 3.852, 19.221], [10.206, 10.009, 16.636], [6.644, 6.944, 24.428], [1.392, 0.542, 24.856], [3.435, 1.389, 18.876], [4.955, 0.04, 19.328], [1.389, 2.984, 24.806], [10.331, 10.054, 18.761], [4.842, 1.468, 20.977], [4.889, 2.986, 24.81], [8.185, 4.926, 19.186], [3.142, 2.942, 22.85], [2.134, 10.422, 13.916], [6.613, 2.531, 20.781], [8.391, 5.796, 24.862], [8.251, 9.315, 21.1], [7.896, 7.02, 16.901], [1.474, 6.871, 20.836], [1.295, 1.54, 20.391], [10.142, 8.199, 22.849], [6.643, 8.197, 22.845], [6.666, 8.071, 20.743], [10.144, 6.946, 24.434], [4.893, 5.794, 24.851], [3.34, 6.514, 19.152], [10.144, 2.949, 22.848], [2.815, 3.834, 15.659], [3.144, 6.941, 24.425], [3.143, 8.194, 22.841], [10.145, 1.692, 24.43], [6.645, 0.225, 23.038], [6.644, 1.69, 24.433], [3.154, 2.581, 20.681], [8.331, 4.071, 21.1], [8.394, 0.543, 24.856], [1.393, 9.608, 23.327], [3.144, 1.691, 24.434], [1.593, 5.316, 19.638], [4.914, 4.003, 21.252], [8.393, 8.238, 24.801], [3.221, 7.788, 20.726], [4.892, 8.236, 24.799], [8.395, 2.984, 24.803], [4.893, 4.353, 23.331], [6.644, 5.472, 23.04], [8.394, 4.36, 23.333], [6.635, 1.15, 19.227], [1.44, 4.004, 21.212], [10.219, 4.331, 19.382], [1.395, 8.236, 24.8], [4.894, 9.607, 23.327], [5.02, 9.301, 21.048], [8.407, 0.115, 19.441], [1.395, 5.795, 24.857], [9.888, 7.988, 16.882], [6.638, 2.946, 22.852], [4.94, 6.754, 21.095], [8.424, 1.459, 21.096], [3.597, 9.835, 15.753], [6.796, 8.989, 16.693], [4.632, 6.348, 16.73], [9.07, 7.192, 17.442], [10.118, 3.286, 17.403], [3.343, 6.288, 16.595], [3.308, 8.739, 12.722], [5.281, 7.217, 16.102], [1.615, 6.931, 12.884], [2.877, 9.443, 19.645], [9.342, 2.043, 18.909], [3.232, 4.069, 19.363], [10.235, 0.346, 14.584], [1.279, 4.798, 17.553], [4.941, 9.864, 17.344], [8.328, 4.345, 17.172], [5.537, 3.532, 15.496], [1.503, 1.828, 14.932], [6.896, 5.111, 15.776], [8.336, 10.367, 17.167]]}, "structure_after_r2SCAN": {"cell_angstrom": [10.5, 10.5, 30.0], "elements": "O O Si O Si Si Si O O O O Si O O O O O O O Si O Si O Si O Si Si O O Si O Si O O O O O Si O O Si O Si Si O O Si O O O O Si Si O O O Si O Si O O O O O O O O Si O Si Si O Hf O O Hf O Hf O O Hf O Hf O O O O O Hf Hf O O Hf O O O O Hf O O Hf O O O O O O O Hf Hf O O O O Hf O Hf O Hf Hf O O Hf Hf Hf O O Hf O O Hf O Hf O O O O Hf O Hf O O O O O Tm Tm C C Tm O Tm O O O O O O O O O O Tm Tm O", "tags": "011100011011011010010101011011011011110001000101111110110001100010011101221111111222212112211211212112111122122121222221122211212222211122112121111111111111111111111", "positions_angstrom": [[1.367, 3.552, 9.169], [1.767, 5.21, 11.021], [6.919, 4.853, 9.69], [4.575, 4.893, 12.588], [2.68, 0.043, 7.374], [1.785, 3.06, 7.672], [7.221, 2.867, 6.058], [7.239, 8.715, 14.506], [8.886, 9.209, 11.071], [1.906, 1.447, 7.606], [6.52, 9.456, 11.845], [6.191, 8.823, 13.33], [5.672, 4.278, 8.761], [10.472, 7.155, 10.962], [5.443, 7.371, 12.865], [3.459, 10.0, 8.72], [0.651, 1.218, 16.72], [0.466, 3.497, 6.747], [2.461, 7.602, 8.699], [2.218, 4.938, 16.254], [6.526, 1.433, 5.656], [0.708, 6.055, 11.861], [8.234, 2.994, 7.41], [7.538, 10.009, 10.718], [9.153, 5.465, 6.68], [5.944, 5.821, 12.539], [0.632, 9.691, 13.689], [6.089, 9.77, 6.89], [7.733, 1.076, 10.948], [7.485, 2.57, 11.457], [8.081, 5.749, 8.998], [10.379, 8.762, 10.857], [0.741, 2.909, 11.758], [5.876, 3.805, 6.27], [8.619, 2.894, 12.581], [10.129, 5.114, 12.594], [6.389, 5.721, 10.962], [1.813, 3.623, 10.724], [10.291, 7.312, 7.993], [7.688, 7.738, 7.468], [4.943, 3.433, 7.581], [0.071, 3.155, 14.347], [8.811, 6.591, 7.801], [9.366, 3.856, 6.527], [3.839, 0.305, 6.226], [3.708, 8.415, 10.81], [5.399, 0.698, 6.622], [3.817, 2.521, 13.468], [3.339, 3.11, 10.998], [6.997, 5.38, 13.646], [4.861, 9.61, 13.867], [1.536, 7.162, 14.557], [4.162, 2.738, 15.073], [5.242, 8.067, 8.68], [7.729, 3.573, 10.237], [1.201, 5.832, 15.362], [3.756, 8.474, 9.252], [8.5, 3.417, 5.138], [6.584, 8.789, 8.058], [5.921, 2.719, 11.911], [9.489, 6.225, 18.454], [1.533, 9.385, 7.077], [3.312, 3.668, 7.371], [7.314, 9.8, 9.106], [0.367, 8.32, 14.579], [0.505, 9.265, 9.47], [5.182, 1.82, 7.813], [10.105, 3.492, 12.85], [3.6, 1.367, 15.692], [4.441, 3.321, 12.198], [1.046, 8.33, 8.256], [0.712, 9.392, 12.106], [8.454, 9.128, 23.318], [4.956, 0.063, 24.846], [2.948, 7.828, 14.811], [1.788, -0.174, 18.804], [1.829, 9.491, 16.935], [5.032, 4.866, 19.676], [7.006, 5.97, 19.668], [6.81, 8.712, 18.987], [10.113, 2.308, 20.699], [10.201, 4.996, 23.037], [1.45, 3.877, 23.322], [3.204, -0.26, 23.034], [3.202, 4.987, 23.028], [5.34, 5.166, 17.473], [10.204, -0.255, 23.026], [6.533, 3.449, 19.21], [10.254, 9.755, 16.583], [6.704, 6.463, 24.419], [1.452, 0.062, 24.847], [3.468, 0.954, 18.871], [5.016, -0.371, 19.34], [1.449, 2.504, 24.796], [10.351, 9.72, 18.72], [4.9, 1.034, 20.957], [4.949, 2.505, 24.8], [8.247, 4.54, 19.172], [3.202, 2.461, 22.84], [2.156, 10.241, 13.896], [6.678, 2.118, 20.761], [8.451, 5.316, 24.853], [8.313, 8.884, 21.077], [8.005, 6.725, 16.856], [1.537, 6.424, 20.842], [1.34, 1.116, 20.414], [10.202, 7.719, 22.84], [6.703, 7.717, 22.836], [6.728, 7.662, 20.73], [10.204, 6.466, 24.425], [4.953, 5.314, 24.842], [3.399, 6.09, 19.148], [10.204, 2.469, 22.839], [2.807, 3.696, 15.418], [3.204, 6.46, 24.415], [3.203, 7.713, 22.831], [10.204, 1.212, 24.42], [6.705, -0.256, 23.029], [6.704, 1.21, 24.424], [3.211, 2.154, 20.673], [8.395, 3.645, 21.089], [8.454, 0.062, 24.846], [1.453, 9.127, 23.318], [3.203, 1.21, 24.424], [1.657, 4.896, 19.624], [4.98, 3.556, 21.237], [8.452, 7.757, 24.792], [3.284, 7.335, 20.727], [4.952, 7.755, 24.79], [8.455, 2.504, 24.794], [4.952, 3.872, 23.321], [6.704, 4.992, 23.03], [8.453, 3.879, 23.324], [6.681, 0.747, 19.212], [1.497, 3.569, 21.196], [10.286, 3.952, 19.358], [1.455, 7.756, 24.791], [4.954, 9.126, 23.318], [5.07, 8.862, 21.04], [8.451, -0.284, 19.424], [1.455, 5.315, 24.848], [9.996, 7.694, 16.89], [6.698, 2.465, 22.843], [5.008, 6.315, 21.087], [8.491, 1.032, 21.067], [3.625, 9.721, 15.781], [6.848, 8.648, 16.665], [4.743, 5.975, 16.695], [9.181, 6.877, 17.419], [10.146, 2.956, 17.366], [3.453, 5.966, 16.576], [3.379, 8.565, 12.762], [5.429, 6.753, 15.971], [1.654, 6.85, 12.943], [2.904, 9.002, 19.684], [9.38, 1.688, 18.878], [3.301, 3.642, 19.354], [10.223, 0.215, 14.495], [1.381, 4.439, 17.5], [4.993, 9.517, 17.324], [8.353, 4.023, 17.156], [5.538, 3.406, 15.392], [1.501, 1.68, 14.835], [6.996, 4.91, 15.726], [8.381, 10.024, 17.136]]}, "notes_on_the_results": {"known_limit": "Where our DFT code holds a lanthanide's 4f shell in the core, it uses pslibrary's PAW files with an added f projector. That projector was set by agreement with VASP, so a repeat in VASP isn't wholly independent. "}, "run_times": ["melt and quench of 2 cells with the learned potential PET-MAD, 64 runs (165 atoms): 2,733 to 6,020 s each on 4 vCPUs (AMD EPYC).", "r²SCAN relaxation in our DFT code, 126 runs (165 atoms): 150 to 1,183 s each on 16 vCPUs (AMD EPYC, Intel Xeon).", "HSE06 single point in our DFT code, 4 runs (165 atoms): 540 to 1,807 s each on 16 vCPUs (AMD EPYC, Intel Xeon)."]}